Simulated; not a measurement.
{"formula": "CsKBeBr4", "space_group": "P2_1/m", "property": "effective masses", "method": {"name": "r²SCAN+rVV10 without spin–orbit coupling or phonons, as the bare bands' conductivity masses, averaged over each edge's carriers at 300 K", "program": "The DFT code and BoltzTraP2 26.3.1", "known_error": "In our tests against HSE06 with spin–orbit coupling, r²SCAN's mean masses were 8% off for the electrons of 12 semiconductors and 13% off for the holes of nine, which were mostly too light."}, "notes": ["A carrier's mass is the harmonic mean over directions.", "The distance to the next band is the least at one k-point, among the states within 0.1 eV of the edge.", "Coordinates of k are in the reciprocal axes of the conventional cell.", "The remaining notes are on the crystal's structure and ground state.", "The gap of a halide in r²SCAN+rVV10 is typically 25 to 35% too narrow, by our tests."], "caution": "Some of these results are doubtful; see the notes after them.", "structure": {"cell": {"a": 6.553, "b": 7.272, "c": 9.724, "beta": 106.2}, "sites": [["Cs", "2e", 0.2444, 0.25, 0.3982], ["K", "2e", 0.6697, 0.25, 0.9707], ["Be", "2e", 0.1282, 0.25, 0.7848], ["Br", "2e", 0.1789, 0.25, 0.02], ["Br", "2e", 0.7928, 0.25, 0.6667], ["Br", "4f", 0.2817, 0.0027, 0.7323]], "relaxed_in": "r²SCAN+rVV10", "starting_structure": "a calculated one from the Alexandria database"}, "values": {"electron_mass_mₑ": 0.35, "electron_masses_by_direction_mₑ": {"at 16° from [101]": 0.34, "at 7° from [10−1]": 0.35, "along b": 0.36}, "electron_density_of_states_mass_mₑ": 0.34, "effective_density_of_conduction_states_at_300_K_per_cm3": 5.1e+18, "conduction_bottom_at": "Γ", "distance_to_the_next_conduction_band_eV": 0.99, "hole_mass_mₑ": 2.1, "hole_masses_by_direction_mₑ": {"along b": 0.86, "along a": 4.3, "normal to the ab plane": 16}, "hole_density_of_states_mass_mₑ": 4.6, "effective_density_of_valence_states_at_300_K_per_cm3": 2.5e+20, "valence_top_at": "near k = (0.46, 0, −0.24)", "distance_to_the_next_valence_band_eV": 0.0}, "ground_state": {"method": "r²SCAN+rVV10", "program": "dft", "energy_above_hull_meV_per_atom": 0, "magnetic_order": "none"}, "notes_on_the_results": {"notes": ["With spin–orbit coupling the valence top is at Γ, so the holes' masses may differ from these."]}, "run_times": {"this_property": ["r²SCAN+rVV10 single point with band energies, 5 runs (14 atoms, 24 k-points): from 6 s (bands at 45 k-points) to 15 s (bands at 320 k-points) on 16 vCPUs (AMD EPYC), summing to 58 s.", "r²SCAN+rVV10 single point with band energies (14 atoms, 24 k-points, bands at 1 k-point): 9 s on 4 vCPUs (AMD EPYC).", "BoltzTraP2, band interpolation and Boltzmann transport (14 atoms, 9 bands, 542 irreducible k-points): 6 s on 4 vCPUs (Intel Xeon).", "Together these used 16 vCPU-minutes."]}}